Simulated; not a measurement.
{"formula": "ScGaO3", "space_group": "P6_3cm", "property": "band gap under pressure", "method": {"name": "r²SCAN, from cells of slightly less and more volume with the shape and atoms relaxed, at 0 K", "program": "our DFT code", "known_error": "In our tests of r²SCAN on nine mostly stiff crystals without moments, the gap's dE/d ln V was on average 1.0 eV from the measured one and its dE/dP 7 meV per GPa, though a soft crystal's error per GPa can be many times that."}, "notes": ["The remaining notes are on the crystal's structure and ground state.", "The gap in r²SCAN is typically 20 to 30% too narrow, by our tests."], "caution": "The crystal's structure or ground state is in some doubt; see the notes after the results.", "structure": {"cell": {"a": 5.719, "c": 11.507}, "sites": [["Sc", "2a", 0, 0, 0], ["Sc", "4b", "1/3", "2/3", 0.0386], ["Ga", "6c", 0.3339, 0, 0.2731], ["O", "2a", 0, 0, 0.2988], ["O", "4b", "1/3", "2/3", 0.2519], ["O", "6c", 0.306, 0, 0.106], ["O", "6c", 0.3611, 0, 0.438]], "relaxed_in": "r²SCAN", "starting_structure": "a calculated one from the Materials Project"}, "values": {"gap_slope_with_pressure_meV_per_GPa": 31.2, "gap_slope_with_log_volume_eV": -6.16, "least_direct_gap_slope_with_log_volume_eV": -7.6, "hydrostatic_bulk_modulus_GPa": 198}, "ground_state": {"method": "r²SCAN", "program": "our DFT code", "energy_above_hull_meV_per_atom": 0, "band_gap_eV": 3.93, "magnetic_order": "none"}, "notes_on_the_results": {"notes": ["With 2% less and more volume (steps of 0.02 in ln V), and the shape and atoms relaxed, the pressure changes by +4.12 and −3.78 GPa, which is a bulk modulus of 198 GPa. Each 1% of volume changes a by 0.35% and c by 0.31%.", "The r²SCAN gap changes by +123 meV when squeezed and by −123 meV when stretched, so dE/d ln V is −6.16 eV and dE/dP is 31.2 meV per GPa.", "The least direct gap changes by +152 meV when squeezed and by −152 meV when stretched, so its dE/d ln V is −7.60 eV and its dE/dP is 38.4 meV per GPa.", "The remaining notes are on the crystal's structure and ground state.", "Only estimates put some other structures of this formula higher, so one may still be lower. They rest partly on a stored DFT result in VASP's r²SCAN, shifted by a fit to the scale of our DFT code's r²SCAN, and partly on a structure that a learned potential relaxed, and DFT didn't."]}, "run_times": {"this_property": ["Our DFT code, r²SCAN relaxation in a fixed cell, 5 runs (30 atoms, 196 k-points): from 20 s (1 step) to 42 s (5 steps) on 16 vCPUs (AMD EPYC), summing to 2.5 min.", "Our DFT code, r²SCAN single point with band energies, 3 runs (30 atoms, 32 k-points, bands at 35 k-points): 13 to 17 s each on 16 vCPUs (AMD EPYC), summing to 45 s.", "Together these used 52 vCPU-minutes."]}}